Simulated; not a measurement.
{"formula": "AgInTeS4", "space_group": "Imma", "property": "electronic permittivity and Born charges", "method": {"name": "HSE06 perturbation theory, with the ions held, on the structure from r²SCAN", "program": "dft", "known_error": "In our tests of HSE06 on 19 crystals without moments, the electronic permittivity was typically 2% from the measured one, and at worst 35% too low."}, "notes": ["The indices and the reflectance, at normal incidence, hold well below the gap and above the vibrations, and the polarisability is by Clausius and Mossotti's relation. A single permittivity is a mean over directions, and the single index and the reflectance follow from the mean electronic permittivity. The principal indices are listed lowest first, and the birefringence is their spread.", "Tensors have x along a and y in the plane of a and b, and a Born tensor is that of the atom at its site's listed position, with a row for each direction of the field. An element's sites are numbered in the structure's order.", "The values leave out spin–orbit coupling.", "The remaining notes are on the crystal's structure and ground state.", "r²SCAN puts Cu's and Ag's filled d levels too high, so such a compound's gap is typically 0.6 to 1.1 eV too narrow, and can close."], "caution": "Some of these results are doubtful; see the notes after them.", "structure": {"cell": {"a": 7.687, "b": 7.766, "c": 11.108}, "sites": [["Ag", "4e", 0, 0.25, 0.6361], ["In", "4c", 0.25, 0.25, 0.25], ["Te", "4a", 0, 0, 0], ["S", "8h", 0, 0.0213, 0.2416], ["S", "8i", 0.2429, 0.25, 0.0088]], "relaxed_in": "r²SCAN", "starting_structure": "a calculated one from the Alexandria database"}, "values": {"electronic_permittivity": 9.38, "refractive_index": 3.06, "principal_refractive_indices": [2.82, 3.005, 3.339], "birefringence": 0.52, "reflectance_below_the_gap": 0.258, "electronic_polarisability_Å3_per_formula_unit": 29.1, "electronic_permittivity_tensor": [[7.95, 0, 0], [0, 11.2, 0], [0, 0, 9.03]], "born_charges_e": [{"site": "Ag", "mean": 1.13, "tensor": [[1.31, 0, 0], [0, 0.92, 0], [0, 0, 1.15]]}, {"site": "In", "mean": 3.5, "tensor": [[3.9, 0, 1.98], [0, 3.04, 0], [2.71, 0, 3.57]]}, {"site": "Te", "mean": 5.93, "tensor": [[2.73, 0, 0], [0, 9.71, 1.96], [0, 1.29, 5.36]]}, {"site": "S1", "mean": -2.41, "tensor": [[-1.78, 0, 0], [0, -1.77, -0.53], [0, -0.54, -3.67]]}, {"site": "S2", "mean": -2.87, "tensor": [[-2.19, 0, -0.49], [0, -5.06, 0], [-0.45, 0, -1.37]]}]}, "ground_state": {"method": "r²SCAN", "program": "dft", "energy_above_hull_meV_per_atom": 35, "magnetic_order": "none"}, "notes_on_the_results": {"notes": ["The DFT code puts the error of ε∞ from its k-points at 0.16, or 1.7% of its mean, which is within the 5% that we allow.", "Where the gap without exact exchange is narrow or closed, as it is here, HSE06's electronic permittivity can be far off.", "The structure's stability wasn't tested in HSE06. In r²SCAN a vibration at Γ is imaginary, at 99i cm⁻¹."]}, "run_times": {"this_property": ["HSE06 single point (14 atoms, 3×3×3 k-mesh): 17 s on 16 vCPUs (Intel Xeon).", "HSE06 DFPT permittivity and Born charges with their ground state (14 atoms, 3×3×3 k-mesh, 6×6×6 k-mesh for the field's response in a reduced basis, 2×2×2 k-mesh for the exact exchange in that response): 37 min on 32 vCPUs (Intel Xeon).", "Together these used 20 vCPU-hours."]}}